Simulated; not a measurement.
{"formula": "Tl2CaFeF6", "space_group": "I4/mmm", "property": "band gap", "method": {"name": "HSE06, without phonons or spin–orbit coupling, but for the values that name the coupling", "program": "dft", "known_error": "In our tests on 44 magnetic insulators of 3d metals, HSE06 missed the measured gap, mostly an edge of absorption, by 0.7 eV on average, and was usually too wide."}, "notes": ["The least direct gap is taken within one spin.", "That is with the moments along c, and is only an estimate, since a magnet's band edges may be other states in the two methods.", "Coordinates of k are in the reciprocal axes of the conventional cell.", "The remaining notes are on the crystal's structure and ground state.", "r²SCAN+U can choose the wrong magnetic order, or give one to a crystal that really has none."], "caution": "The crystal's structure or ground state is in some doubt; see the notes after the results.", "values": {"band_gap_eV": 2.45, "gap_type": "indirect", "valence_top_at": "zone-boundary point k = (0.5, 0.5, 0)", "conduction_bottom_at": "zone-boundary point k = (0, 0, 1)", "least_direct_gap_eV": 2.51, "least_direct_gap_at": "zone-boundary point k = (0.5, 0.5, 0)", "band_gap_with_spin_orbit_eV": 2.22, "sizes_of_the_largest_moments_within_atomic_spheres_μB": {"Fe": 3.46}}, "structure": {"cell": {"a": 6.139, "c": 8.493}, "sites": [["Tl", "4d", 0, 0.5, 0.25], ["Ca", "2a", 0, 0, 0], ["Fe", "2b", 0, 0, 0.5], ["F", "4e", 0, 0, 0.2632], ["F", "8h", 0.2566, 0.2566, 0]], "relaxed_in": "r²SCAN+U (U = 2.5 eV on Fe)", "starting_structure": "a calculated one from the Alexandria database"}, "ground_state": {"method": "r²SCAN+U", "program": "dft", "energy_above_hull_meV_per_atom": 14, "band_gap_eV": 1.97, "band_gap_with_spin_orbit_eV": 1.74, "magnetic_order": "ferromagnetic", "kind_of_order_is_decided_in_this_method": false}, "notes_on_the_results": {"notes": ["Both edges belong to the minority spin.", "The gap with spin–orbit coupling is HSE06's, less the 0.23 eV that the coupling takes from the gap in r²SCAN+U on this structure.", "The remaining notes are on the crystal's structure and ground state.", "The magnetic order is undecided, since the lowest states are too close to rank with confidence.", "The gap depends on the order: in r²SCAN+U and on the same k-points, another state, with opposed spins and no net moment, has a gap that is 0.06 eV wider."]}, "run_times": {"this_property": ["HSE06 single point with band energies, 2 runs (10 atoms, 75 k-points, bands at 4 k-points, spin-polarised): 26 to 28 s each on 16 vCPUs (Intel Xeon).", "PBEsol+U single point, 2 runs (10 atoms, 16 k-points, spin-polarised): 5 to 6 s each on 4 vCPUs (Intel Xeon).", "PBEsol+U search for the lowest filling of the orbitals (10 atoms, 16 k-points, spin-polarised, light settings): 13 s on 4 vCPUs (Intel Xeon).", "Together these used 16 vCPU-minutes."]}}